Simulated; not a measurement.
{"formula": "Cr", "space_group": "Im-3m", "property": "orbital make-up of the electronic states", "method": {"name": "r²SCAN, with Löwdin's projections of the states", "program": "our DFT code", "known_error": "In our tests on 61 crystals, our DFT code and VASP agreed within 0.05 eV on a centre and 1 point on a share nine times in ten, but another choice of orbitals often changes a share by 10 to 60% of itself, and typically moves a centre by 0.1 eV, or by 0.3 for an early metal's d and 0.7 for a metal's p."}, "notes": ["Our DFT code projects the states on free atoms' orbitals, made orthogonal by Löwdin's method, and our own script averages over energy, so counts and shares are approximate.", "A shell's centre is the mean energy of the middle 80% of its filled states, over all its element's atoms, and its marks are the means around their 10% and 90% points. Its count includes its share of the bonds, so a formally empty shell has one too.", "Energies are from the Fermi level, and states are counted down to −17 eV. A shell may have gaps between its marks, so its centre is a mean and needn't be a level. Weight in a distant band can pull a mark far out, and the centre too.", "Densities of states are of both spins, and are converged to about 5%, except beside narrow peaks and in dips. Those at the Fermi level are averaged over about 0.1 eV, so beside a steep edge they take in its tail.", "The rest of the states lies in shells that aren't named, such as most elements' outer s, or in no orbital, as between the atoms. Most metals' empty p shells aren't projected on, so their neighbours' counts and shares take in part of that weight.", "The remaining notes are on the crystal's structure and ground state.", "r²SCAN can give a metal moments that are too large, or that the real one lacks, and can choose the wrong order.", "r²SCAN's large moments on Cr made several metals' volumes over 5% too large in our tests."], "caution": "The crystal's structure or ground state is in some doubt; see the notes after the results.", "structure": {"cell": {"a": 2.961}, "sites": [["Cr", "2a", 0, 0, 0]], "relaxed_in": "r²SCAN", "starting_structure": "a calculated one from the Open Quantum Materials Database"}, "values": {"filled_shells": {"Cr 3d": {"electrons_per_atom": 5.0, "centre_eV": -2.59, "lower_mark_eV": -4.0, "upper_mark_eV": -1.5}}, "states_at_the_fermi_level_per_eV_per_atom": 0.1, "mean_states_per_eV_per_atom_in_ranges_from_the_fermi_level": {"−1.5 to 0 eV": 0.49, "−0.3 to 0 eV": 0.084, "0 to 0.3 eV": 0.12, "0 to 1.5 eV": 1.28}, "shares_at_the_fermi_level_percent": {"Cr 3d": 69, "the rest": 31}, "states_at_the_fermi_level_per_eV_per_atom_of_its_element": {"Cr 3d": 0.071}}, "ground_state": {"method": "r²SCAN", "program": "our DFT code", "energy_above_hull_meV_per_atom": 0, "magnetic_order": "antiferromagnetic"}, "notes_on_the_results": {"notes": ["Within 1.5 eV of the Fermi level the density of states, per eV and atom and averaged over about 0.1 eV, is highest (2.62) at +1.35 eV. Within 1.5 eV of the Fermi level it is lowest (0.080) at −0.15 eV.", "The remaining notes are on the crystal's structure and ground state.", "The crystal's relaxation began in space group R-3m with 1 atom in the primitive cell, and ended within 0.03 Å of the higher symmetry of space group Im-3m.", "Learned potentials relaxed some other structures of this formula and put them higher, and DFT didn't calculate them, so one may still be lower."]}, "run_times": {"this_property": ["Our DFT code, r²SCAN single point with density of states (2 atoms, 12×12×12 k-mesh, 22×22×22 k-mesh for the density of states, spin-polarised): 13 s on 4 vCPUs (Intel Xeon)."]}}